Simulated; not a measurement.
{"material": "amorphous Si₉₅C₅ at 2.349 g/cm³", "nominal_atomic_percent": {"C": 5.0, "Si": 95.0}, "how_its_cells_were_made": "Learned potentials (NEPs) cooled 6 melts of about 100 atoms (starting temperature 2100 to 2300 K) at 4.8 to 300 K/ps, at the stated density. Of several coolings of each, the amorphous one of lowest energy was annealed by the learned potential PET-MAD. The amorphous ones were 5 from NEP89 and 1 from the NEP fitted to PBEsol. VASP, in r²SCAN+rVV10 without spin, then relaxed each glass's atoms at 0 K. Springs hindered gas molecules from forming while it was hot. The density is an input. So fast a quench leaves far more dangling bonds than a real film has, and the composition may really crystallise or unmix.", "cell": "Number 1 of 6. One cell's values scatter about the glass's.", "atoms_in_the_cell": {"C": 5, "Si": 95}, "structure": {"method": "A learned potential's quench, last relaxed in r²SCAN+rVV10 by our DFT code.", "cubic_cell_side_angstrom": 12.447, "positions_angstrom": {"C": [[3.11, 9.7, 8.25], [12.2, 9.12, 7.13], [1.85, 7.19, 1.83], [0.62, 8.23, 7.69], [2.04, 1.04, 3.18]], "Si": [[5.5, 3.17, 8.05], [10.01, 8.97, 11.21], [10.38, 8.77, 7.34], [10.62, 9.68, 2.3], [2.24, 2.39, 6.36], [7.44, 11.74, 1.5], [10.22, 7.59, 9.35], [8.25, 2.7, 3.59], [6.89, 4.55, 4.08], [1.66, 11.47, 11.16], [6.84, 9.22, 7.23], [5.32, 0.62, 5.07], [3.01, 2.56, 2.53], [0.01, 10.78, 6.21], [2.2, 0.74, 7.98], [12.39, 6.9, 8.93], [8.41, 6.12, 9.07], [9.98, 7.37, 5.47], [6.73, 5.78, 5.99], [9.32, 2.19, 12.18], [8.55, 11.8, 9.27], [11.11, 6.55, 1.63], [10.4, 5.08, 6.01], [11.44, 2.01, 11.13], [0.03, 12.23, 8.12], [2.12, 2.52, 9.54], [5.6, 11.31, 6.86], [7.61, 2.6, 7.23], [8.15, 8.28, 12.4], [2.56, 8.01, 11.22], [0.79, 0.22, 1.96], [2.83, 8.66, 4.97], [6.21, 11.91, 9.1], [5.47, 11.49, 0.25], [5.03, 2.03, 1.53], [3.34, 11.2, 7.28], [8.48, 11.39, 5.24], [6.24, 8.3, 11.03], [0.18, 3.83, 3.42], [1.33, 3.75, 1.42], [11.95, 12.13, 10.42], [8.82, 10.47, 7.39], [8.86, 6.28, 1.02], [10.73, 11.88, 4.87], [1.39, 8.67, 0.69], [8.15, 4.19, 0.32], [1.93, 10.88, 0.99], [11.06, 11.95, 2.53], [11.34, 1.6, 5.41], [1.64, 4.63, 6.78], [5.33, 5.58, 7.82], [5.82, 4.04, 0.81], [5.08, 5.31, 2.6], [9.1, 1.48, 8.55], [1.03, 1.95, 4.49], [7.39, 6.36, 2.8], [5.03, 4.96, 11.25], [11.26, 1.69, 7.72], [12.28, 3.12, 9.23], [6.67, 1.03, 2.92], [7.9, 2.42, 10.32], [5.27, 10.38, 10.68], [6.79, 8.52, 3.43], [11.51, 8.56, 0.47], [0.63, 1.89, 0.32], [6.49, 7.44, 8.84], [1.25, 6.14, 10.83], [3.04, 9.92, 10.02], [4.48, 2.69, 5.92], [0.82, 5.9, 0.8], [4.63, 1.09, 11.92], [11.37, 7.87, 3.62], [2.38, 1.21, 11.42], [7.61, 7.88, 5.47], [12.02, 4.94, 7.76], [7.76, 1.2, 5.37], [8.22, 9.59, 1.95], [4.03, 10.88, 2.01], [1.29, 7.42, 3.67], [7.35, 4.7, 10.59], [2.97, 4.7, 10.01], [2.49, 8.23, 7.4], [9.48, 0.08, 0.74], [2.2, 10.88, 5.28], [4.54, 7.11, 12.05], [3.79, 7.15, 1.83], [3.33, 12.26, 3.78], [9.9, 11.28, 11.13], [8.46, 4.76, 7.14], [1.6, 5.29, 4.57], [10.45, 3.45, 4.26], [3.7, 4.11, 4.15], [5.74, 1.62, 9.91], [3.1, 5.98, 7.98], [4.48, 8.89, 3.23]]}}, "density": {"method": "It's an input.", "g_per_cm3": 2.35}, "pressure": {"method": "The static pressure at that density, in r²SCAN+rVV10 by our DFT code.", "known_error": "It was within 1.5 GPa of VASP's in 19 films. It depends on the quench, and isn't a prediction of a deposited film's stress.", "gpa": 1.2}, "thermal_conductivity": {"method": "Calculated by the harmonic theory of Allen and Feldman, in r²SCAN+rVV10 without spin, by our plane-wave PAW DFT code. That relaxed the cell's atoms again at its volume, to 0.003 eV/Å, and found its force constants by perturbation theory, at 500 eV and the k-point (¼, ¼, ¼). They were interpolated to 4×4×4 wavevectors. The long-ranged forces of the Born charges are left out in this cell, where the filled and empty levels at that k-point, which may be a defect's, lie within 0.5 eV, and the levels there are smeared by 0.05 eV. A mode's diffusivity sums its couplings to the others by the heat flux, and we gave that sum's delta function a Gaussian's standard deviation of 1.2 meV, which is four spacings of the lower half of the modes. The modes have Bose–Einstein statistics, and the structure is frozen at every temperature. Anharmonicity, the long free paths of sound waves, any electrons' heat and a film's interfaces are left out.", "known_error": "It failed its check, and can read far too low. For 17 films of silicon nitride, silicon and carbon at room temperature, it gave a median 0.7 of the measured value, and 0.4 to 1.0 for eight in ten. It told them apart no better than one constant does. Hydrogenated silicon came out at a third of the measured value, and a bulk diamond-like carbon at under a tenth. Three carbon films read 0.8 to 1.5 at room temperature, and 0.4 to 0.9 at 100 K.", "cautions": ["Some of these results are doubtful; see the notes after them."], "at_300_k_w_per_m_k": 0.778, "along_x_y_and_z_at_300_k_w_per_m_k": [0.79, 0.79, 0.753], "by_temperature_w_per_m_k": {"100 K": 0.454, "150 K": 0.605, "200 K": 0.693, "250 K": 0.745, "300 K": 0.778, "400 K": 0.814, "500 K": 0.832, "600 K": 0.842}, "notes_on_the_results": {"cautions": ["In this cell, halving or doubling the Gaussian changes the value at 300 K by 11%.", "In this cell, halving or doubling the Gaussian changes the value at 100 K by 17%."]}}, "run_times": ["r²SCAN+rVV10 relaxation, perturbation theory and Allen–Feldman sums in our DFT code (100 atoms): 1,628 s on 16 vCPUs (AMD EPYC)."]}